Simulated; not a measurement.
{"formula": "BaBeUN3", "space_group": "P2_1/m", "property": "magnetic ordering temperature, exchange couplings and magnons", "method": {"name": "r²SCAN fit to collinear orders' energies, with a classical Monte Carlo", "program": "The DFT code and UppASD 6.0.2", "known_error": "Our tests had too few crystals with such spins to give its error."}, "notes": ["These values belong to the calculated collinear order, which may well not be the real one, and another order would have others.", "The couplings are from the energies of collinear orders, with the relaxed crystal held. 15 runs were made, in cells of up to 24 atoms. The k-meshes have 56 to 100 points.", "The Curie–Weiss temperature is much rougher than an ordering temperature, and can have the wrong sign where couplings compete.", "With the same couplings, quantum spins S would have mean-field and Curie–Weiss temperatures (S + 1)/S times as large as these classical ones.", "The remaining notes are on the crystal's structure and ground state.", "A partly filled 5f shell has several states in r²SCAN, and a calculation can end in one that is up to 0.1 eV per atom above the lowest, with another gap and another ranking of the magnetic orders. In our tests against measurement, r²SCAN bound U₂N₃ too strongly, by 0.12 to 0.15 eV per atom, though it had UN's formation energy right.", "The ground state's moments on uranium are the spins alone, without the orbital moments that spin–orbit coupling brings. The real moments on uranium, and their order, may be quite different, or they may vanish.", "r²SCAN puts the filled 5f levels of uranium too high and the empty ones too low, so the real gap may be much wider than r²SCAN's.", "With spin–orbit coupling a gap in r²SCAN is usually too narrow, so it needn't be nearer the real one than the gap without.", "r²SCAN can choose the wrong magnetic order, or give one to a crystal that really has none."], "caution": "Some of these results are doubtful; see the notes after them.", "structure": {"cell": {"a": 7.421, "b": 3.488, "c": 7.604, "beta": 107}, "sites": [["Ba", "2e", 0.2455, 0.25, 0.1996], ["Be", "2e", 0.6012, 0.25, 0.0664], ["U", "2e", 0.169, 0.25, 0.6745], ["N", "2e", 0.4659, 0.25, 0.8478], ["N", "2e", 0.8409, 0.25, 0.1371], ["N", "2e", 0.8551, 0.25, 0.5292]], "relaxed_in": "r²SCAN", "starting_structure": "a calculated one from the Alexandria database"}, "values": {"neel_temperature_K": null}, "ground_state": {"method": "r²SCAN", "program": "dft", "energy_above_hull_meV_per_atom": 14, "magnetic_order": "antiferromagnetic"}, "notes_on_the_results": {"notes": ["Because of the f moments of U, none of the figures below is given as a value.", "They are fitted to E = −Σ J e·e over pairs of unit vectors, so a positive J favours parallel spins. There are 6 couplings, out to 7.4 Å, which take in those of longer bonds. Of the couplings, 1 is too small to tell from none, and taken as none. The fit has no separate term for 2 bonds within that reach, the shortest at 6.07 Å, so their couplings are either missing or taken in by others. The model lacks a coupling between spins two steps apart along a row of neighbours, at 7.0 Å, which no order in a merely doubled cell can show. The fit misses the energies by 0.13 meV per spin, where those energies span 11 meV per spin. So large a misfit could hide weak couplings that matter, so the results are rough. The spins are U 1.0 μB, by the orders' net moments. Spin–orbit coupling is left out, and the functional describes the f moments of U badly, so what follows may be far from the truth.", "The chief couplings in meV, each with the first atom's number of such neighbours and how their spins lie: U–U −4.96 (2 at 3.49 Å, opposed), −0.89 (2 at 3.53 Å, half opposed), −0.15 (2 at 6.41 Å, half opposed), −0.12 (2 at 6.47 Å, half opposed), +0.16 (2 at 7.42 Å, parallel).", "All of one atom's couplings add up to: U +10.2 meV. In such a sum each counts as positive where it favours this order. In the model, parallel spins lie 11 meV per spin above this order, with the structure held.", "Cooled in UppASD, the model ends in a spiral or canted state, 0.03 meV per spin below this order. That gain is 0.6% of the cooled state's energy. In that state the U–U pairs at 3.53 Å that are parallel in this order have a mean cosine of −0.06, and the U–U pairs at 3.53 Å that are opposed in this order have a mean cosine of −0.06. The gain is under twice what the fit misses its own energies by, so it doesn't show which state is really lower.", "In a classical Monte Carlo (UppASD) the cooled state orders at 7.8 K, against 40 K in mean field. That state isn't the collinear order that was calculated, but is nearly level with it and has no net moment either. In one direction its order has next to no stiffness, since its layers or chains are hardly coupled or since couplings cancel, and a lone layer or chain of such spins never quite orders. So the Monte Carlo's figure is only an estimate: the temperature at which the order spreads across the finite sample that was simulated, or across one of its layers. Whether and where the real crystal orders would depend on its anisotropy and on quantum fluctuations, which are left out. The Curie–Weiss temperature is −46 K for these classical spins."]}, "run_times": {"this_property": ["r²SCAN single point, 13 runs (24 atoms, spin-polarised): from 12 s to 27 s (both of those: 60 k-points) on 16 vCPUs (Intel Xeon), summing to 4.2 min.", "r²SCAN single point, 2 runs (12 atoms, 100 k-points, spin-polarised): 30 to 55 s each on 4 vCPUs (Intel Xeon).", "UppASD, classical Heisenberg Monte Carlo temperature scan with the model's ground state (4 spins and 20 couplings per cell, supercells of some thousands of spins): 44 s on 16 vCPUs (AMD EPYC).", "Together these used 84 vCPU-minutes."]}}